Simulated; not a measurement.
{"formula": "BaTeO3", "space_group": "P2_1", "property": "spin–orbit splittings at the band edges", "method": {"name": "r²SCAN with spin–orbit coupling", "program": "dft", "known_error": "In our tests on 11 semiconductors with no atom heavier than tellurium, r²SCAN's split-off energies were typically 5% under the measured ones (in Carrier and Wei, arXiv:cond-mat/0403409), while its gaps are usually too narrow, and its spin splittings have had only one test against measurement (Sakano et al., arXiv:1205.3005)."}, "notes": ["The bands, and so the gap, were made self-consistent with spin–orbit coupling, with no atom moved.", "Coordinates of k are in the reciprocal axes of the conventional cell.", "The remaining notes are on the crystal's structure and ground state.", "The gap in r²SCAN is typically 20 to 30% too narrow, by our tests."], "structure": {"cell": {"a": 9.607, "b": 6.196, "c": 12.447, "beta": 108.26}, "sites": [["Ba", "2a", 0.0057, 0.0025, 0.3658], ["Ba", "2a", 0.0181, 0.5337, 0.1185], ["Ba", "2a", 0.3044, 0.5, 0.4511], ["Te", "2a", 0.219, 0.0044, 0.6649], ["Te", "2a", 0.2793, 0.5933, 0.957], ["Te", "2a", 0.3268, 0.0354, 0.2577], ["O", "2a", 0.0355, 0.057, 0.6819], ["O", "2a", 0.1563, 0.3624, 0.9583], ["O", "2a", 0.1706, 0.7772, 0.5611], ["O", "2a", 0.1821, 0.2382, 0.2559], ["O", "2a", 0.1906, 0.7906, 0.0279], ["O", "2a", 0.1945, 0.2275, 0.5573], ["O", "2a", 0.1995, 0.6849, 0.8078], ["O", "2a", 0.228, 0.7968, 0.2902], ["O", "2a", 0.447, 0.1061, 0.4032]], "relaxed_in": "r²SCAN", "starting_structure": "a calculated one from the Alexandria database"}, "values": {"r²SCAN_gap_without_the_coupling_eV": 4.15, "r²SCAN_gap_with_the_coupling_eV": 4.13, "valence_top_at": "near k = (0.08, 0, −0.37)", "conduction_bottom_at": "near k = (0.5, 0.42, −0.5)", "valence_spin_splitting_meV": 3, "valence_spin_splitting_coefficient_α_eV_Å": "under 0.05", "conduction_spin_splitting_meV": 21, "conduction_spin_splitting_coefficient_α_eV_Å": 0.23}, "measured": ["Measured on BaTeO3 (P21/m): band gap 3.7 eV (powder, diffuse reflectance).", "Measured on BaTeO3 (P21/m): optical gap 3.8 eV (from a Tauc plot for direct transitions, at an unstated temperature, by diffuse reflectance, on a powder)."], "ground_state": {"method": "r²SCAN", "program": "dft", "energy_above_hull_meV_per_atom": 21, "magnetic_order": "none"}, "notes_on_the_results": {"notes": ["Without the coupling, neither edge is a threefold level that lies clear of the other bands, so no split-off energy is given.", "Spins at the valence edge: the band's two branches lie 3.2 meV apart. The edge lies 0.100 Å⁻¹ from the zone-boundary point k = (0, 0, 0.5), where time reversal makes them meet, and 1.7 meV higher than the band there. Near that point they have no splitting that is linear in k, or one with a coefficient under 0.05 eV Å. The fit gives about 0.019, which is too small to be resolved here.", "Spins at the conduction edge: the band's two branches lie 21 meV apart. The edge lies 0.084 Å⁻¹ from the zone-boundary point k = (0.5, 0.5, −0.5), where time reversal makes them meet, and 8.7 meV lower than the band there. Near that point they part by 2αk, with a linear coefficient α of 0.23 eV Å along [0 1 0] and next to nothing across it. The spins keep mostly to one axis, along [0 1 0]. Their component along it makes up 100% of their squared length, with each direction of k weighted by its splitting squared. Rashba's pattern makes up 0% of the spins' squared length, with the same weights.", "The remaining notes are on the crystal's structure and ground state.", "The crystal lies 21 meV per atom above another structure of this formula, a measured one (COD 1524714) in space group P2_1/m."]}, "run_times": {"this_property": ["r²SCAN+SOC single point with band energies (30 atoms, 18 k-points, with a search for the band edges over many further k-points): 10 min on 16 vCPUs (Intel Xeon)."]}}